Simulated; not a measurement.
{"formula": "Ag4ZnIn", "space_group": "P4/mmm", "property": "orbital make-up of the electronic states", "method": {"name": "r²SCAN, with Löwdin's projections of the states", "program": "our DFT code", "known_error": "In our tests on 61 crystals, our DFT code and VASP agreed within 0.05 eV on a centre and 1 point on a share nine times in ten, but another choice of orbitals often changes a share by 10 to 60% of itself, and typically moves a centre by 0.1 eV, or by 0.3 for an early metal's d and 0.7 for a metal's p."}, "notes": ["Our DFT code projects the states on free atoms' orbitals, made orthogonal by Löwdin's method, and our own script averages over energy, so counts and shares are approximate.", "A shell's centre is the mean energy of the middle 80% of its filled states, over all its element's atoms, and its marks are the means around their 10% and 90% points. Its count includes its share of the bonds, so a formally empty shell has one too.", "In our tests against measurement (in arXiv:1505.05245 and arXiv:2007.11150), r²SCAN put the d states of Zn and Cd 1.6 to 3.2 eV too high.", "Energies are from the Fermi level, and states are counted down to −12 eV, or −17 for Zn 3d, In 5s and In 5p. A shell may have gaps between its marks, so its centre is a mean and needn't be a level. Weight in a distant band can pull a mark far out, and the centre too.", "Densities of states are of both spins, and are converged to about 5%, except beside narrow peaks and in dips. Those at the Fermi level are averaged over about 0.1 eV, so beside a steep edge they take in its tail.", "These states are calculated without spin–orbit coupling, which would split In 5p."], "caution": "Some of these results are doubtful; see the notes after them.", "values": {"filled_shells": {"Ag 4d": {"electrons_per_atom": 9.8, "centre_eV": -5.09, "lower_mark_eV": -6.3, "upper_mark_eV": -4.0}, "Zn 3d": {"electrons_per_atom": 10.0, "centre_eV": -7.76, "lower_mark_eV": -8.0, "upper_mark_eV": -6.9}, "In 5s": {"electrons_per_atom": 1.3, "centre_eV": -5.74, "lower_mark_eV": -8.9, "upper_mark_eV": -1.0}, "In 5p": {"electrons_per_atom": 2.4, "centre_eV": -3.54, "lower_mark_eV": -7.3, "upper_mark_eV": -0.6}}, "states_at_the_fermi_level_per_eV_per_atom": 0.25, "mean_states_per_eV_per_atom_in_ranges_from_the_fermi_level": {"−1.5 to 0 eV": 0.29, "−0.3 to 0 eV": 0.26, "0 to 0.3 eV": 0.25, "0 to 1.5 eV": 0.23}, "shares_at_the_fermi_level_percent": {"In 5p": 24, "Ag 4d": 10, "In 5s": 7, "the rest": 58}, "states_at_the_fermi_level_per_eV_per_atom_of_its_element": {"Ag 4d": 0.04, "Zn 3d": 0.004, "In 5s": 0.11, "In 5p": 0.37}}, "structure": {"cell": {"a": 3.239, "c": 10.059}, "sites": [["Ag", "2g", 0, 0, 0.3149], ["Ag", "2h", 0.5, 0.5, 0.1451], ["Zn", "1a", 0, 0, 0], ["In", "1d", 0.5, 0.5, 0.5]], "relaxed_in": "r²SCAN", "starting_structure": "a calculated one from the Alexandria database"}, "ground_state": {"method": "r²SCAN", "program": "our DFT code", "energy_above_hull_meV_per_atom": 39, "magnetic_order": "none"}, "notes_on_the_results": {"notes": ["Within 1.5 eV of the Fermi level the density of states, per eV and atom and averaged over about 0.1 eV, is highest (0.30) at −1.25 eV. Within 1.5 eV of the Fermi level it is lowest (0.19) at +1.30 eV.", "The rest of the states lies in shells that aren't named, such as most elements' outer s, or in no orbital, as between the atoms. At the Fermi level it is so large that the named shells are a poor description. Most metals' empty p shells aren't projected on, so their neighbours' counts and shares take in part of that weight.", "The remaining notes are on the crystal's structure and ground state.", "The crystal's relaxation moved far from the starting structure.", "The crystal's relaxation began in space group Imma with 12 atoms in the primitive cell, and ended within 0.03 Å of the higher symmetry of space group P4/mmm.", "Another structure of this formula, one from Alexandria in space group P-1, lies 7 meV per atom below the crystal."]}, "run_times": {"this_property": ["Our DFT code, r²SCAN single point with density of states (12 atoms, 8×8×8 k-mesh, 15×15×15 k-mesh for the density of states): 1.7 min on 16 vCPUs (Intel Xeon)."]}}